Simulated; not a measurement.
{"formula": "HfVO4", "space_group": "I4_1md", "property": "surface energy and band edges", "of": {"face": "(1 1 0)", "termination": "O, with O at 0.10 Å and HfV at 0.99 Å beneath it as cut"}, "method": {"name": "r²SCAN+U (U = 1 eV on V) on a slab, with HSE06 for the band edges that are marked so", "program": "dft", "known_error": "Magnets with a gap are untested, and on ten faces of other crystals ionisation energies were on average 0.8 eV too low in r²SCAN and 0.4 eV off in HSE06, and up to 1.7 and 1.1 too low. No slab in those tests had a U."}, "notes": ["The slab was started in the crystal's magnetic order, and no other was tried at the face.", "The band edges are the crystal's own, and leave out the face's states in the gap.", "The moments are sizes, for each element's outermost atoms, however deep those lie. Each is within a sphere whose radius is about 0.4 of its atom's shortest bond, so a change in that bond at the face changes the value by that alone.", "The cut breaks 6.9 Hf–O (2.04 Å) and 6.9 V–O (1.90 Å) bonds per nm², for the two new faces together.", "The slab is bare and stoichiometric. A learned potential (PET-OMat) chose its cut and starting positions, from which r²SCAN+U relaxed it, with its middle held. A reconstruction may have been missed.", "The values leave out spin–orbit coupling.", "The remaining notes are on the crystal's structure and ground state.", "r²SCAN+U can choose the wrong magnetic order, or give one to a crystal that really has none.", "A U can give moments to a compound with one d electron that really has none, as it does the metal SrVO₃, and VO₂, whose ions really pair."], "caution": "Some of these results are doubtful; see the notes after them.", "structure": {"cell": {"a": 6.593, "c": 6.208}, "sites": [["Hf", "4a", 0, 0, 0], ["V", "4a", 0, 0, 0.4952], ["O", "8b", 0, 0.1908, 0.2673], ["O", "8b", 0, 0.2122, 0.7525]], "relaxed_in": "r²SCAN+U (U = 1 eV on V)", "starting_structure": "a calculated one from the Alexandria database", "slab": {"atoms": 60, "thickness_A": 23.3, "surface_cell": {"a": 5.6, "b": 5.6, "gamma": 112.7}}}, "values": {"surface_energy_J_per_m2": 0.97, "ionisation_energy_eV": 6.21, "electron_affinity_eV": 5.25, "ionisation_energy_hse06_eV": 7.36, "electron_affinity_hse06_eV": 4.9, "gap_at_face_eV": 0.52, "filled_surface_states_above_valence_top_eV": 0.44, "tensile_surface_stress_averaged_over_directions_N_per_m": 0.5, "outer_atoms_move_out_from_slab_middle_A": {"O": -0.04}, "moment_within_spheres_of_topmost_atoms_μB": {"V": 0.71}, "their_moment_within_spheres_in_the_crystal_μB": {"V": 0.83}}, "ground_state": {"method": "r²SCAN+U", "program": "dft", "energy_above_hull_meV_per_atom": 84, "magnetic_order": "ferromagnetic"}, "notes_on_the_results": {"notes": ["In HSE06 the crystal and the slab may have their open shells in different states, so its band edges are less sure.", "In the slab's middle, the orbitals that have a U started from the crystal's own filling. Near its faces they went on from a thinner slab's, which had started from that too. The free atoms were slightly shaken. Some or all of the outer V ions ended in another filling than the crystal's. The outer ions' other fillings weren't searched, and one may lie lower.", "The remaining notes are on the crystal's structure and ground state.", "Another structure of this formula, one from Alexandria in space group C2/m, lies 36 meV per atom below the crystal."]}, "run_times": {"this_property": ["The learned potential PET-OMat, first guess at the structure, which DFT may not use (12 atoms): 9 s on 4 vCPUs (Intel Xeon).", "The learned potential PET-OMat, screening and relaxations of candidate slabs, 3 runs (at most 96 atoms): from 1.7 min (1 face) to 5.5 min (13 faces) on 16 vCPUs (AMD EPYC), summing to 9.1 min.", "r²SCAN+U relaxation in a fixed cell, 9 runs (spin-polarised): from 32 s (12 atoms, 200 k-points, 5 steps) to 8.0 min (96 atoms, 12 k-points, cell with vacuum, 8 steps) on 16 vCPUs (AMD EPYC), summing to 33 min.", "r²SCAN+U single point, 3 runs (12 atoms, spin-polarised): from 43 s (200 k-points) to 85 s (275 k-points) on 4 vCPUs (Intel Xeon), summing to 3.5 min.", "r²SCAN+U single point, 10 runs (spin-polarised, cell with vacuum): from 20 s (36 atoms, 9 k-points) to 20 min (96 atoms, 15 k-points) on 16 vCPUs, summing to 40 min.", "r²SCAN+U single point with band energies, 3 runs (spin-polarised, cell with vacuum): from 3.6 min (60 atoms, 25 k-points, bands at 38 k-points) to 17 min (96 atoms, 15 k-points, bands at 17 k-points) on 16 vCPUs, summing to 26 min.", "r²SCAN+U single point with band energies, 2 runs (12 atoms, bands at 1 k-point, spin-polarised): 11 s (4×4×4 k-mesh) and 15 s (5×5×5 k-mesh) on 4 vCPUs (AMD EPYC).", "HSE06 single point with band energies (12 atoms, 4×4×4 k-mesh, bands at 1 k-point, spin-polarised): 23 s on 16 vCPUs (AMD EPYC).", "HSE06 single point, unfinished, 2 runs (spin-polarised, cell with vacuum): 10 h (48 atoms, 9 k-points) and 10 h (60 atoms, 6 k-points) on 16 vCPUs.", "HSE06 single point (36 atoms, 9 k-points, spin-polarised, cell with vacuum): 20 min on 16 vCPUs (AMD EPYC).", "Together these used 355 vCPU-hours.", "These runs were for 3 cuts of its faces together."]}}